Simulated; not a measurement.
{"title": "Electromigration: the electrons' wind on dissolved V as it jumps into a vacancy of Mo", "method": "Plane-wave PAW DFT, at 570 eV with a Fermi–Dirac smearing of 0.1 eV and no spin–orbit coupling, in a cell of 64 sites at the cold lattice. r²SCAN relaxed this named jump's ends, from shaken starts, and its path, by a nudged elastic band of five images, and searched its start and top for lower electronic states. Other routes through the crystal weren't searched here. On a spline through that band, and with no further relaxation, 9 images (half of them by symmetry) gave self-consistent Hamiltonians on 5×5×5 k-points, which the program projected on s, p and d orbitals on 2×2×2. The highest energy is that of a parabola through the top three. The wind is from our own script, and not from that program. It sets each Hamiltonian into the infinite crystal, solves for the scattered waves at the Fermi level (broadened by 0.06 eV) to all orders, fills them as a current would with one relaxation time for all, and sums their work on the atom and its yielding neighbours. Between images it interpolates the Hamiltonians by a cubic, and takes more points of that wherever the force peaks. PBEsol, RPBE and LAK take the same path, scaled to each one's own volume of the crystal, and start from the same spin state. This is a jump in the bulk, whereas atoms in a thin line mostly move along its boundaries and faces. LAK's energies aren't given.", "our tests": "From cells of 64 sites to ones of 108 or 125, r²SCAN's K changed by 1 to 11% for the own atoms of Al, Cu and Mo, by 9 µΩ·cm (over half of a value near zero) for Rh's, and by 40% for Ni in NiAl. From about 100 sites to twice as many, it changed by 7% for that jump and by 4% for one of Al in CuAl2. Twice as many images changed it by 2% or less for Mn in Cu and Nb in Al3Nb, by 3 and 12 µΩ·cm (17% and nearly all, of values near zero) for Ir in IrAl and Rh in RhSi, and by 6 to 48% for Co in Cu, Rh, Ir, W and Co2Si, whose electronic state seems to switch on the way. A band of 11 images changed it by at most 5% in five crooked jumps, and twice the broadening raised Mo's by 11%. On unrelaxed jumps in PBEsol, a rough second route through the program's own linear response gave the force at the top within about 15% in Cu and Al and 35% in Mo. The single relaxation time is untested, and matters most where electrons and holes nearly cancel.", "lab check": "This method missed its lab check. Against 14 firmly measured effective charges times resistivities, nearly all in noble or simple metals, the main method had the wrong sign in 1 (sodium, whose cold cell distorted), and erred by a factor of 1.7 on average, with a wrong sign counted as tenfold. Against 14 less certain ones it had the wrong sign in 4, and the factor was 3.3. In transition metals its sign was wrong in 3 of 4. Most measurements include the direct force, and laboratories differ severalfold. We found none for Ru, Mo, Rh, Ir, W or a compound.", "host": {"formula": "Mo", "structure": "bcc", "space group": "Im-3m (229)", "a, b and c in r²SCAN, Å": [3.151, 3.151, 3.151]}, "jump": {"sites": "from the Mo site to another", "length, Å": 2.73, "in units of a, b and c": [0.5, 0.5, 0.5]}, "result": {"about": "K is the current's work over the whole jump, divided by the jump's length, the charge e and the current density. It's negative where the atom is pushed along the electrons' flow, towards the anode, and K over the metal's resistivity is the wind's part of this jump's effective charge Z*. The field's direct force isn't in it. An element's measured Z* combines all the jumps that carry it through the crystal, and a solute's also has the flow of vacancies around it.", "the wind's coefficient K, in µΩ·cm, for a current along the jump": {"r²SCAN": 74, "PBEsol": 79, "RPBE": 82, "LAK": 78}, "K with the Fermi level 0.05 eV lower and higher, in r²SCAN": [74, 75], "direction": "As calculated, with the current along the jump, the wind pushes it against the electrons' flow in each method, and their range is 10% of their mean. K's real sign may be the opposite, since this method often had the wrong sign against the few, uncertain measurements in transition metals.", "the size of its mean force at 10 MA/cm², in r²SCAN, eV/µm": 0.074, "the highest energy over the start, with no current, eV": {"r²SCAN": 1.38, "PBEsol": 1.27, "RPBE": 1.2}, "rates": {"about": "The common logarithm of (kT/h) exp(−E/kT), per second, for this jump once the vacancy is there, with the highest energy as E. The prefactor is assumed, so it may be a power of ten or two off. In our tests, larger cells changed such barriers by up to 7%, or by up to about 2.5 powers of ten at 105 °C.", "105 °C": {"r²SCAN": -5.5, "PBEsol": -4.0, "RPBE": -3.1}, "400 °C": {"r²SCAN": 2.8, "PBEsol": 3.6, "RPBE": 4.2}}}, "along the path, in r²SCAN": {"the atom's progress along the jump at each image, Å": [0.0, 0.32, 0.66, 1.01, 1.36, 1.71, 2.06, 2.4, 2.73], "energy at each image, eV": [0.0, 0.32, 1.0, 1.36, 1.38, 1.36, 1.0, 0.32, 0.0], "K in each stretch between images, µΩ·cm": [161, 28, 22, 94, 93, 22, 28, 159], "its nearest atoms in r²SCAN, Å": {"at the start": ["3 Mo at 2.70", "3 Mo at 2.71", "1 Mo at 2.74", "3 Mo at 3.12", "3 Mo at 3.14"], "at the top": ["3 Mo at 2.63", "1 Mo at 2.65", "2 Mo at 2.66"]}, "the whole defect's resistivity, µΩ·cm per at.%": {"by our script, with Ziman's formula, along the jump": {"at the start": 7.76, "at the middle image": 10.7}, "at the start, as a mean over directions": {"by that formula": 7.89, "by the program's own solver, in r²SCAN": 6.19}}}, "series": ["The electrons' wind on dissolved V in conductors for wiring", "The electrons' wind on atoms that jump 2.73 Å into a vacancy of Mo"], "structures, in r²SCAN": {"crystal": {"primitive vectors, Å": [[-1.5755, 1.5755, 1.5755], [1.5755, -1.5755, 1.5755], [1.5755, 1.5755, -1.5755]], "atoms, Å": ["Mo 0 0 0"], "supercell, in primitive vectors": [[4, 0, 0], [0, 4, 0], [0, 0, 4]]}, "the jump's two sites, Å": [[0.0, 0.0, 0.0], [1.5755, 1.5755, 1.5755]], "the atom and its nearest at the start, from its first site": ["V 0.002 0.002 0.001", "Mo 1.569 1.57 -1.533", "Mo -1.534 1.57 1.569", "Mo 1.57 -1.535 1.57", "Mo -1.562 -1.562 1.563", "Mo 1.563 -1.562 -1.561", "Mo -1.563 1.564 -1.563", "Mo -1.578 -1.578 -1.578", "Mo 3.117 0.016 0.017", "Mo 0.014 3.118 0.015", "Mo 0.016 0.014 3.118", "Mo -0.003 -3.138 -0.003", "Mo -0.002 -0.002 -3.139", "Mo -3.139 -0.003 -0.003", "Mo 0.015 3.138 3.137"], "the atom and its nearest at the top, from its first site": ["V 0.722 0.722 0.722", "Mo 1.593 1.595 -1.599", "Mo -1.599 1.594 1.595", "Mo 1.594 -1.6 1.596", "Mo -0.016 -0.018 3.162", "Mo 3.162 -0.017 -0.018", "Mo -0.017 3.164 -0.019", "Mo 1.564 -1.544 -1.543", "Mo -1.545 -1.546 1.563", "Mo -1.546 1.565 -1.544", "Mo 0.02 3.114 3.113", "Mo 3.115 3.116 0.021", "Mo 3.116 0.019 3.114", "Mo -3.108 -0.001 -0.002", "Mo -0.001 -3.107 -0.001", "Mo -0.002 -0.001 -3.108", "Mo -1.575 -1.575 -1.577", "Mo 1.578 4.687 1.579", "Mo 1.579 1.578 4.688", "Mo 4.688 1.578 1.58", "Mo 3.157 3.156 3.158"]}, "run_times": ["r²SCAN relaxation of the perfect crystal (1 atoms): 5 s on 8 vCPUs (AMD EPYC).", "r²SCAN relaxations and nudged elastic band in the DFT code (63 atoms): 4,666 s on 16 vCPUs (Intel Xeon 6975P-C).", "r²SCAN single points along a jump, with their models in local orbitals, in the DFT code (63 atoms): 763 s on 16 vCPUs (AMD EPYC).", "PBEsol stresses of the perfect crystal, for its volume, in the DFT code (1 atoms): 10 s on 8 vCPUs (AMD EPYC).", "PBEsol single points along a jump, with their models in local orbitals, in the DFT code (63 atoms): 550 s on 16 vCPUs (AMD EPYC).", "RPBE stresses of the perfect crystal, for its volume, in the DFT code (1 atoms): 6 s on 8 vCPUs (AMD EPYC).", "RPBE single points along a jump, with their models in local orbitals, in the DFT code (63 atoms): 927 s on 16 vCPUs (Intel Xeon).", "LAK stresses of the perfect crystal, for its volume, in the DFT code (1 atoms): 7 s on 8 vCPUs (AMD EPYC).", "LAK single points along a jump, with their models in local orbitals, in the DFT code (63 atoms): 703 s on 16 vCPUs (AMD EPYC).", "r²SCAN residual resistivity in the DFT code (63 atoms): 106 s on 16 vCPUs (AMD EPYC)."]}